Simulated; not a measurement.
{"formula": "Mn(BF4)2", "space_group": "Pnma", "property": "magnetic ground state among collinear orders", "method": {"name": "r²SCAN+U (U = 1.7 eV on Mn)", "program": "dft", "known_error": "On oxides and halides with a U in our tests, it told rightly whether a magnet has a net moment or is an antiferromagnet in 158 of 184, missed measured ordered moments by 0.3 μB on average, and gave an order to 10 of 11 that really have none. Its competing phases and elements may have used one too. Put on one zero, their energies agreed within 0.13 meV per atom in nine of ten, but about one magnetic run in fifty ended in another state."}, "notes": ["The moments are spins alone, and a site's is that within a sphere whose radius is about 0.4 of its atom's shortest bond.", "In our tests on five chlorides and bromides, the gap in r²SCAN with a U was up to 1.5 eV too narrow. We have tested no fluoride, whose gap may be several eV too narrow."], "caution": "Some of these results are doubtful; see the notes after them.", "values": {"magnetic_order": "antiferromagnetic", "kind_of_order_is_decided_in_this_method": false, "net_moment_μB_per_formula_unit": 0.0, "site_moments_μB": {"Mn": [4.33, -4.33]}, "list_of_orders": [{"order": "spins opposed in none of the Mn–Mn pairs at 5.26 Å, all at 5.46 Å and half at 5.53 Å", "energy_meV_per_magnetic_atom": -0.3}, {"order": "spins opposed in half of the Mn–Mn pairs at 5.26 Å, all at 5.46 Å and half at 5.53 Å", "energy_meV_per_magnetic_atom": -0.3}, {"order": "spins opposed in all of the Mn–Mn pairs at 5.26 Å, all at 5.46 Å and half at 5.53 Å", "energy_meV_per_magnetic_atom": -0.3}, {"order": "the ground state's order (spins opposed in none of the Mn–Mn pairs at 5.26 Å, none at 5.46 Å and all at 5.53 Å)", "energy_meV_per_magnetic_atom": -0.2}, {"order": "parallel spins", "energy_meV_per_magnetic_atom": 0}]}, "structure": {"cell": {"a": 8.531, "b": 5.458, "c": 10.835}, "sites": [["Mn", "4c", 0.2464, 0.25, 0.1078], ["B", "4c", 0.1495, 0.25, 0.4097], ["B", "4c", 0.5002, 0.25, 0.6563], ["F", "4c", 0.0648, 0.25, 0.9634], ["F", "4c", 0.1118, 0.25, 0.7542], ["F", "4c", 0.2616, 0.25, 0.3154], ["F", "4c", 0.4977, 0.25, 0.1407], ["F", "8d", 0.0971, 0.5409, 0.1672], ["F", "8d", 0.1682, 0.0398, 0.4824]], "relaxed_in": "r²SCAN+U (U = 1.7 eV on Mn)", "starting_structure": "a measured one from the Crystallography Open Database"}, "ground_state": {"method": "r²SCAN+U", "program": "dft", "energy_above_hull_meV_per_atom": 0}, "notes_on_the_results": {"notes": ["By their coarse meshes of k-points, the list's energies can be several meV off.", "The lowest orders that were compared lie within 1 meV per magnetic atom of each other, so in this method the crystal would order only below about 10 K, if at all, unless other pairs of spins couple more strongly.", "The magnetic order is undecided, since the lowest states are too close to rank with confidence. One of them has a net moment of 2.5 μB per formula unit, and the values are for another. Spins are parallel out to 5.46 Å, and opposed in all of the Mn–Mn pairs at 5.53 Å and in all at 5.62 Å. The spins form alternating (010) layers, 2.7 Å apart.", "This is the lowest state found from ten collinear starts. The list's distances and energies, per Mn, are from rougher runs with fewer k-points, on the structure relaxed from parallel spins. With the full k-points, and relaxed only where that promised a gain, this state lies 0.2 meV per Mn below parallel spins. Relaxing this order promised next to no gain, so its structure is the one to which the parallel start relaxed. The gap depends on the order: in r²SCAN+U and on the same k-points, another state, with a net moment of 2.5 μB per formula unit, has a gap that is 0.05 eV narrower. In the rougher runs, an opposed order at −0.3 meV per Mn has a gap in r²SCAN+U that is 0.15 eV wider than parallel spins'. The list leaves out further states, from −0.1 up."]}}